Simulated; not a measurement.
{"formula": "MnRhPdIn", "space_group": "I-4m2", "property": "magnetocrystalline anisotropy and orbital moments", "method": {"name": "r²SCAN with spin–orbit coupling, in the projected form, by second variation, summed by tetrahedra", "program": "dft", "known_error": "On 20 ferromagnetic metals in our tests, given their measured structures and orders, it had the measured easy direction for 16 and the anisotropy constant within a factor of two for 10, but another order can reverse its sign. r²SCAN has no unique form for spins that can tilt. On 60 random magnets with small cells, in the DFT code but with smearing, older PAW data and coarser k-meshes, the spin–orbit part in its multicollinear form, which we trust less, differed from the projected form's by a median of 21%, and had the other sign for 6. In the projected form, second variation came within 10% of self-consistent runs for 56 of the 58 of those that had both."}, "notes": ["The remaining notes are on the crystal's structure and ground state.", "r²SCAN can give a metal moments that are too large, or that the real one lacks, and can choose the wrong order."], "caution": "The crystal's structure or ground state is in some doubt; see the notes after the results.", "values": {"anisotropy_constant_MJ_per_m3": 0.38, "anisotropy_energy_meV_per_magnetic_atom": 0.15, "easy_axis": "c", "direction_is_clear_of_the_k_point_error": true, "orbital_moments_μB": {"spins along c": {"Mn": 0.019}, "spins along a": {"Mn": 0.017}}}, "structure": {"cell": {"a": 4.258, "c": 6.901}, "sites": [["Mn", "2a", 0, 0, 0], ["Rh", "2c", 0, 0.5, 0.25], ["Pd", "2d", 0, 0.5, 0.75], ["In", "2b", 0, 0, 0.5]], "relaxed_in": "r²SCAN", "starting_structure": "a calculated one from the Alexandria database"}, "ground_state": {"method": "r²SCAN", "program": "dft", "energy_above_hull_meV_per_atom": 0, "magnetic_order": "antiferromagnetic"}, "notes_on_the_results": {"notes": ["In the calculated order, spins are parallel out to 4.26 Å, and opposed in all of the Mn–Mn pairs at 4.58 Å and in none at 6.02 Å. The real crystal's pattern can be another.", "Spin–orbit coupling is added to the collinear state by second variation. In r²SCAN the spin moments within atomic spheres are Mn ±4.12 μB.", "The easy axis is c. Spins at right angles to it, along a, cost 0.150 meV per magnetic atom more, so K = 0.385 MJ/m³, to within about 0.018 from the k-points and how they are summed.", "In meV per magnetic atom, the energy along a less that along c is made of +0.205 from spin–orbit coupling in second variation with smearing, +0.004 from removing the smearing and −0.059 from the dipolar fields between the atoms (without a sample's shape). Half the change in each element's spin–orbit energy is Mn −0.079, Rh +0.193, Pd +0.021, In +0.066. That splits what two elements cause together equally between them, and would add up to the first part if second order were exact.", "Orbital moments are means over a site's atoms, projected on orthogonalised (Löwdin) atomic orbitals, in second variation, and positive where parallel to the atom's spin.", "The dipolar part is summed over the spin density of the run without spin–orbit coupling. It leaves out each atom's field on itself, taking an atom to be all the points that lie nearest to it.", "In its projected form, r²SCAN sees the spin density only along the direction that is being tested, so a tilt of the spins away from that direction has no exchange field.", "The finest k-mesh has 3,456 points. The directions' energies are summed on it by tetrahedra, which have no smearing but converge more slowly with the k-mesh. The density, the spin and orbital moments and the elements' shares have a Gaussian smearing of 0.1 eV. The PAW data and the cutoff, of 528 eV, are the defaults of the DFT code.", "The anisotropy is for 0 K, and includes the dipolar energy. We haven't tested the orbital moments against measurements. The anisotropy belongs to the distorted crystal, and can be quite different in space group F-43m, with which the relaxation began.", "The remaining notes are on the crystal's structure and ground state.", "The crystal's relaxation began in space group F-43m with 4 atoms in the primitive cell, and didn't keep that symmetry.", "Against the structure on which the magnetic orders were first compared, the lowest one's relaxation strains the crystal by up to 9.0%."]}, "run_times": {"this_property": ["r²SCAN single point (8 atoms, 432 k-points, spin-polarised): 44 s on 4 vCPUs (Intel Xeon).", "NumPy and SciPy, dipolar sum over the spin density: 5 s on 4 vCPUs (Intel Xeon).", "r²SCAN single point with force-theorem magnetic anisotropy, continued from the converged state (8 atoms, 432 k-points, 3,456-point k-mesh for the non-self-consistent bands, spin-polarised): 7.8 min on 4 vCPUs (Intel Xeon).", "Together these used 35 vCPU-minutes."]}}